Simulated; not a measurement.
{"formula": "KSmGeSe4", "space_group": "P2_1", "property": "orbital make-up of the electronic states", "method": {"name": "r²SCAN+rVV10, with Löwdin's projections of the states", "program": "our DFT code", "known_error": "In our tests on 61 crystals, our DFT code and VASP agreed within 0.05 eV on a centre and 1 point on a share nine times in ten, but another choice of orbitals often changes a share by 10 to 60% of itself, and typically moves a centre by 0.1 eV, or by 0.3 for an early metal's d and 0.7 for a metal's p."}, "notes": ["Our DFT code projects the states on free atoms' orbitals, made orthogonal by Löwdin's method, and our own script averages over energy, so counts and shares are approximate.", "A shell's centre is the mean energy of the middle 80% of its filled states, over all its element's atoms, and its marks are the means around their 10% and 90% points. Its count includes its share of the bonds, so a formally empty shell has one too.", "Energies are from the valence-band top, and states are counted down to −17 eV. A shell may have gaps between its marks, so its centre is a mean and needn't be a level. Weight in a distant band can pull a mark far out, and the centre too.", "The shares of the highest filled and the lowest empty state are means over any states that are degenerate with them. Those within 0.3 eV can differ, since a flatter band nearby can outweigh that state.", "The rest of the states lies in shells that aren't named, such as most elements' outer s, or in no orbital, as between the atoms. Most metals' empty p shells aren't projected on, so their neighbours' counts and shares take in part of that weight.", "The d shell of Sm is wide enough to take in part of the neighbours' states, so its weight in the filled states can be too high.", "These states are calculated without spin–orbit coupling, which would split Se 4p.", "The remaining notes are on the crystal's structure and ground state.", "Sm is calculated as trivalent, with its 4f electrons held in the core, so their moment and levels are left out. Its PAW file is pslibrary's, regenerated with an added f projector that was set by agreement with VASP.", "Sm's empty 4f level may really lie below the conduction band, and narrow the gap.", "The gap in r²SCAN+rVV10 is usually too narrow, unless a real 4f level lies inside it."], "structure": {"cell": {"a": 6.784, "b": 6.999, "c": 8.839, "beta": 107.94}, "sites": [["K", "2a", 0.249, 0, 0.4393], ["Sm", "2a", 0.2693, 0.0051, 0.9466], ["Ge", "2a", 0.2804, 0.472, 0.1801], ["Se", "2a", 0.0696, 0.4095, 0.9189], ["Se", "2a", 0.08, 0.4677, 0.3505], ["Se", "2a", 0.4651, 0.7302, 0.7702], ["Se", "2a", 0.4897, 0.7469, 0.2144]], "relaxed_in": "r²SCAN+rVV10", "starting_structure": "a measured one from the Crystallography Open Database"}, "values": {"filled_shells": {"K 3p": {"electrons_per_atom": 6.0, "centre_eV": -13.32, "lower_mark_eV": -13.5, "upper_mark_eV": -13.1}, "Sm 5d": {"electrons_per_atom": 1.8, "centre_eV": null, "lower_mark_eV": null, "upper_mark_eV": -0.8}, "Ge 4s": {"electrons_per_atom": 1.2, "centre_eV": -9.4, "lower_mark_eV": -13.7, "upper_mark_eV": -6.9}, "Ge 4p": {"electrons_per_atom": 2.3, "centre_eV": null, "lower_mark_eV": null, "upper_mark_eV": -2.4}, "Se 4p": {"electrons_per_atom": 4.6, "centre_eV": -1.83, "lower_mark_eV": -4.3, "upper_mark_eV": -0.5}}, "shares_within_0.3_eV_of_the_valence_band_top_percent": {"Se 4p": 94, "Sm 5d": 3, "Ge 4p": 1, "the rest": 2}, "shares_within_0.3_eV_of_the_conduction_band_bottom_percent": {"Sm 5d": 34, "Se 4p": 32, "Ge 4s": 26, "Ge 4p": 1, "the rest": 7}, "shares_of_the_highest_filled_state_percent": {"Se 4p": 92, "Sm 5d": 5, "the rest": 2}, "shares_of_the_lowest_empty_state_percent": {"Se 4p": 36, "Sm 5d": 30, "Ge 4s": 25, "Ge 4p": 1, "the rest": 8}}, "ground_state": {"method": "r²SCAN+rVV10", "program": "our DFT code", "energy_above_hull_meV_per_atom": 0, "magnetic_order_without_4f_moments": "none"}, "notes_on_the_results": {"notes": ["Part of Sm 5d lies far down, among the s bands, which pull its lower mark down to −10.8 eV, and can pull its centre too, which comes out at −2.77 eV, so neither is given as a value.", "Part of Ge 4p lies far down, among the s bands, which pull its lower mark down to −12.2 eV, and can pull its centre too, which comes out at −5.48 eV, so neither is given as a value.", "The highest energy at which K 3p holds most of the states is −13.11 eV, and the next band begins 0.65 eV above that."]}, "run_times": {"this_property": ["Our DFT code, r²SCAN+rVV10 single point with density of states (14 atoms, 48 k-points, 504-point k-mesh for the density of states): 80 s on 16 vCPUs (AMD EPYC)."]}}